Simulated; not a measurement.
{"formula": "V2WPt8", "space_group": "C2/m", "property": "orbital make-up of the electronic states", "method": {"name": "r²SCAN, with Löwdin's projections of the states", "program": "our DFT code", "known_error": "In our tests on 61 crystals, our DFT code and VASP agreed within 0.05 eV on a centre and 1 point on a share nine times in ten, but another choice of orbitals often changes a share by 10 to 60% of itself, and typically moves a centre by 0.1 eV, or by 0.3 for an early metal's d and 0.7 for a metal's p."}, "notes": ["Our DFT code projects the states on free atoms' orbitals, made orthogonal by Löwdin's method, and our own script averages over energy, so counts and shares are approximate.", "A shell's centre is the mean energy of the middle 80% of its filled states, over all its element's atoms, and its marks are the means around their 10% and 90% points. Its count includes its share of the bonds, so a formally empty shell has one too.", "Energies are from the Fermi level, and states are counted down to −12 eV, or −17 for V 3d and W 5d. A shell may have gaps between its marks, so its centre is a mean and needn't be a level. Weight in a distant band can pull a mark far out, and the centre too.", "Densities of states are of both spins, and are converged to about 5%, except beside narrow peaks and in dips. Those at the Fermi level are averaged over about 0.1 eV, so beside a steep edge they take in its tail.", "The rest of the states lies in shells that aren't named, such as most elements' outer s, or in no orbital, as between the atoms. Most metals' empty p shells aren't projected on, so their neighbours' counts and shares take in part of that weight.", "These states are calculated without spin–orbit coupling, which would split Pt 5d and W 5d.", "The remaining notes are on the crystal's structure and ground state.", "r²SCAN can give a metal moments that are too large, or that the real one lacks, and can choose the wrong order."], "structure": {"cell": {"a": 14.082, "b": 3.906, "c": 6.227, "beta": 106.5}, "sites": [["V", "4i", 0.2796, 0, 0.3608], ["W", "2a", 0, 0, 0], ["Pt", "4i", 0.1009, 0, 0.4484], ["Pt", "4i", 0.1813, 0, 0.9143], ["Pt", "4i", 0.3614, 0, 0.8114], ["Pt", "4i", 0.4549, 0, 0.2679]], "relaxed_in": "r²SCAN", "starting_structure": "a calculated one from the Alexandria database"}, "values": {"filled_shells": {"V 3d": {"electrons_per_atom": 3.8, "centre_eV": -2.18, "lower_mark_eV": -5.5, "upper_mark_eV": -0.3}, "W 5d": {"electrons_per_atom": 4.8, "centre_eV": -3.74, "lower_mark_eV": -6.8, "upper_mark_eV": -0.7}, "Pt 5d": {"electrons_per_atom": 8.9, "centre_eV": -3.95, "lower_mark_eV": -6.4, "upper_mark_eV": -1.3}}, "states_at_the_fermi_level_per_eV_per_atom": 0.68, "mean_states_per_eV_per_atom_in_ranges_from_the_fermi_level": {"−1.5 to 0 eV": 0.84, "−0.3 to 0 eV": 0.76, "0 to 0.3 eV": 0.68, "0 to 1.5 eV": 0.87}, "shares_at_the_fermi_level_percent": {"Pt 5d": 45, "V 3d": 35, "W 5d": 9, "the rest": 11}, "states_at_the_fermi_level_per_eV_per_atom_of_its_element": {"V 3d": 1.31, "W 5d": 0.69, "Pt 5d": 0.42}}, "ground_state": {"method": "r²SCAN", "program": "our DFT code", "energy_above_hull_meV_per_atom": 42, "magnetic_order": "antiferromagnetic"}, "notes_on_the_results": {"notes": ["Within 1.5 eV of the Fermi level the density of states, per eV and atom and averaged over about 0.1 eV, is highest (1.29) at +1.05 eV. Within 1.5 eV of the Fermi level it is lowest (0.66) at +0.20 eV."]}, "run_times": {"this_property": ["Our DFT code, r²SCAN single point with density of states (22 atoms, 162 k-points, 935-point k-mesh for the density of states, spin-polarised): 2.9 min on 16 vCPUs (AMD EPYC)."]}}